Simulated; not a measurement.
{"formula": "Li2Fe(SO4)2", "space_group": "P2_1/c", "property": "magnetic ground state among collinear orders", "method": {"name": "r²SCAN+U (U = 2.5 eV on Fe)", "program": "dft", "known_error": "On oxides and halides with a U in our tests, it told rightly whether a magnet has a net moment or is an antiferromagnet in 158 of 184, missed measured ordered moments by 0.3 μB on average, and gave an order to 10 of 11 that really have none. Its competing phases and elements may have used one too. Put on one zero, their energies agreed within 0.13 meV per atom in nine of ten, but about one magnetic run in fifty ended in another state."}, "notes": ["The moments are spins alone, and a site's is that within a sphere whose radius is about 0.4 of its atom's shortest bond.", "In our tests on oxides, the gap in r²SCAN with a U missed measured ones by 0.5 eV on average, and was about as often too wide as too narrow."], "caution": "Some of these results are doubtful; see the notes after them.", "values": {"magnetic_order": "antiferromagnetic", "kind_of_order_is_decided_in_this_method": true, "net_moment_μB_per_formula_unit": 0.0, "site_moments_μB": {"Fe": [3.52, -3.52]}, "list_of_orders": [{"order": "the ground state's order (spins opposed in none of the Fe–Fe pairs at 5.00 Å and all at 6.02 Å)", "energy_meV_per_magnetic_atom": -2.7}, {"order": "spins opposed in all of the Fe–Fe pairs at 5.00 Å and all at 6.02 Å", "energy_meV_per_magnetic_atom": -1.5}, {"order": "spins opposed in none of the Fe–Fe pairs at 5.00 Å and half at 6.02 Å", "energy_meV_per_magnetic_atom": -1.4}, {"order": "spins opposed in all of the Fe–Fe pairs at 5.00 Å and half at 6.02 Å", "energy_meV_per_magnetic_atom": -1.4}, {"order": "parallel spins", "energy_meV_per_magnetic_atom": 0}]}, "structure": {"cell": {"a": 5.003, "b": 8.111, "c": 8.898, "beta": 121.82}, "sites": [["Li", "4e", 0.0076, 0.1327, 0.6029], ["Fe", "2a", 0, 0, 0], ["S", "4e", 0.3335, 0.6998, 0.2977], ["O", "4e", 0.1799, 0.5841, 0.1495], ["O", "4e", 0.1947, 0.6318, 0.7403], ["O", "4e", 0.2827, 0.6523, 0.4411], ["O", "4e", 0.3249, 0.205, 0.1329]], "relaxed_in": "r²SCAN+U (U = 2.5 eV on Fe)", "starting_structure": "a calculated one from the Materials Project"}, "ground_state": {"method": "r²SCAN+U", "program": "dft", "energy_above_hull_meV_per_atom": 2}, "notes_on_the_results": {"notes": ["By their coarse meshes of k-points, the list's energies can be several meV off.", "Spins are parallel out to 5.00 Å, and opposed in all of the Fe–Fe pairs at 6.02 Å and in all at 6.15 Å. The spins form alternating (010) layers, 4.1 Å apart.", "This is the lowest state found from seven collinear starts. The list's distances and energies, per Fe, are from rougher runs with fewer k-points, on the structure relaxed from parallel spins. With the full k-points, and relaxed only where that promised a gain, this state lies 2.7 meV per Fe below parallel spins. Relaxing this order promised next to no gain, so its structure is the one to which the parallel start relaxed. The list leaves out further states, from −1.3 up.", "The electrons with a U may settle in several states, and this is the lowest that a search found in this cell."]}}